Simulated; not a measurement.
{"formula": "Y3AgAl3Sn2", "space_group": "P-62m", "property": "electric field gradients and quadrupole couplings", "method": {"name": "r²SCAN", "program": "dft", "known_error": "In our tests on 74 crystals, 83 quadrupole couplings of various elements lay typically 10% from the measured ones, and within 25% four times in five, though small ones can be far off."}, "notes": ["The gradients are for atoms at rest. Vzz is the tensor's principal value of largest size. A coupling is the size of eQVzz/h, for the isotope's tabulated quadrupole moment Q (Stone, IAEA, INDC(NDS)-0833, 2021).", "Spin–orbit coupling is left out, which can move the gradients at and beside Sn. In our tests it moved some heavy elements' by next to nothing, and Bi's in Bi₂Se₃ by over half."], "caution": "Some of these results are doubtful; see the notes after them.", "values": {"sites": {"Y": {"Vzz_1e21_V_per_m2": 1.56, "asymmetry": 0.92}, "Ag": {"Vzz_1e21_V_per_m2": -4.55, "asymmetry": 0.0}, "Al": {"Vzz_1e21_V_per_m2": 0.98, "asymmetry": 0.79, "Vzz_axis": "at right angles to c", "isotope": "27Al", "quadrupole_coupling_size_MHz": 3.47, "highest_NQR_line_MHz": 0.951}, "Sn": {"Vzz_1e21_V_per_m2": -14.6, "asymmetry": 0.0}}}, "structure": {"cell": {"a": 7.303, "c": 4.389}, "sites": [["Y", "3f", 0.4014, 0, 0], ["Ag", "1a", 0, 0, 0], ["Al", "3g", 0.7722, 0, 0.5], ["Sn", "2d", "1/3", "2/3", 0.5]], "relaxed_in": "r²SCAN", "starting_structure": "a calculated one from the Alexandria database"}, "ground_state": {"method": "r²SCAN", "program": "dft", "energy_above_hull_meV_per_atom": 36, "magnetic_order": "none"}, "notes_on_the_results": {"notes": ["By Löwdin's projections, Al's p orbital along the axis of Vzz holds 0.70 electrons, and the two across it 0.84 each on average. These counts move charge from anions to cations, so they compare only between sites with like neighbours, and to about 0.03 electron. In our tests an imbalance of under 0.2 electron followed the gradient poorly.", "At Y, Ag and Sn, a coarser mesh of k-points may change the gradient by up to a quarter, or by 0.04 × 10²¹ V/m² where it is small.", "Where the asymmetry is near 1, Vzz's sign and axis say little."]}, "run_times": {"this_property": ["r²SCAN single point with electric field gradients (9 atoms, 2,299 k-points): 22 s on 16 vCPUs (Intel Xeon).", "r²SCAN single point with electric field gradients (9 atoms, 1,215 k-points): 22 s on 4 vCPUs (AMD EPYC).", "r²SCAN single point (9 atoms, 539 k-points): 15 s on 4 vCPUs (AMD EPYC).", "Together these used 8.3 vCPU-minutes."]}}